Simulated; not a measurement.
{"formula": "Cu2PdGa", "space_group": "P4/mmm", "property": "plasma frequency and Fermi velocity", "method": {"name": "r²SCAN", "program": "The DFT code and BoltzTraP2 26.3.1", "known_error": "In our tests on 28 metals, its plasma frequencies missed the measured ones by 13% in the median and were mostly too high, most of all in the magnets Fe and FeSn, at 1.7 and 2.6 times the measured."}, "notes": ["BoltzTraP2 interpolated the bands from 356 irreducible k-points. The sums over the Fermi surface are at 300 K, without spin–orbit coupling. The plasma frequency is Drude's, unscreened. All electrons are taken to have one mean free path λ, which isn't calculated. Correlations that make electrons heavier are left out."], "structure": {"cell": {"a": 3.686, "c": 3.829}, "sites": [["Cu", "2e", 0, 0.5, 0.5], ["Pd", "1a", 0, 0, 0], ["Ga", "1c", 0.5, 0.5, 0]], "relaxed_in": "r²SCAN", "starting_structure": "a calculated one, made by putting other elements into a structure from the Materials Project or the Crystallography Open Database and relaxing it with the learned potential PET-OMat"}, "values": {"plasma_frequency_eV": 7.16, "rms_fermi_velocity_1e5_m_per_s": 7.75, "resistivity_times_mean_free_path_1e-16_ohm_m2": 8.07, "lowest_plasma_frequency_eV": 6.34, "highest_plasma_frequency_eV": 7.54, "resistivity_times_mean_free_path_along_best_axis_1e-16_ohm_m2": 7.94, "resistivity_times_mean_free_path_along_worst_axis_1e-16_ohm_m2": 8.35}, "ground_state": {"method": "r²SCAN", "program": "dft", "energy_above_hull_meV_per_atom": 42, "magnetic_order": "none"}, "notes_on_the_results": {"notes": ["The plasma frequency is 7.54 eV in the ab plane and 6.34 along c, with a root mean square of 7.16. On their own k-mesh, these sums have 0.43 states per eV and atom at the Fermi level.", "The resistivity times λ is 7.94 × 10⁻¹⁶ Ω m² in the ab plane and 8.35 along c, with a harmonic mean of 8.07."]}, "run_times": {"this_property": ["r²SCAN single point with band energies, 3 runs (4 atoms, 810 k-points): from 10 s (bands at 135 k-points) to 13 s (bands at 356 k-points) on 4 vCPUs (AMD EPYC), summing to 35 s.", "BoltzTraP2, band interpolation and Boltzmann transport, 2 runs (4 atoms, 3 bands): 7 s (135 irreducible k-points) and 7 s (356 irreducible k-points) on 4 vCPUs (AMD EPYC).", "Together these used 3.3 vCPU-minutes."]}}